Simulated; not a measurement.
{"formula": "CsAgBaCl4", "space_group": "P2_1/m", "property": "relaxed structure and formation energy", "method": {"name": "r²SCAN+rVV10", "program": "dft"}, "notes": ["A learned potential took the relaxation's first steps, and DFT finished it. No distortion of lower symmetry was looked for, except any that an order of spins or orbitals brings, so the crystal may be unstable against one.", "The hull is built from a list of measured and predicted phases of these elements, in the same method. Most of those were relaxed by a learned potential and then loosely by DFT, which in a few left the potential's cell as it was.", "In our tests the cohesive energies of 22 transition metals missed by 0.4 eV per atom on average, and a compound carries its elements' errors in proportion.", "A label such as Cl1 counts that element's sites, in the structure's order.", "The formation energy is relative to bcc Cs, fcc Ag, bcc Ba and Cl₂ molecules.", "Our list of phases has no other structure of this formula, so none was compared.", "r²SCAN+rVV10 puts Cu's and Ag's filled d levels too high, so such a compound's gap is typically 1 to 2 eV too narrow, and can close."], "values": {"formation_energy_eV_per_atom": -2.112, "energy_above_hull_meV_per_atom": 54, "cohesive_energy_eV_per_atom": 3.74, "band_gap_eV": 3.79, "gap_is_direct": false, "least_direct_gap_eV": 3.86, "density_g_per_cm3": 3.92, "volume_Å3_per_atom": 31.44, "magnetic_order": "none", "dimensions_of_bonding": 3, "is_polar": false, "nearest_neighbours_Å": {"Ag–Cl": 2.47, "Ba–Cl": 3.08, "Cs–Cl": 3.38}, "neighbours": {"Cs": "8 Cl at 3.38 to 3.69 Å", "Ag": "4 Cl (1 at 2.47 and 3 at 2.57 Å) [AgCl₄ tetrahedron, angles 90 to 120°]", "Ba": "8 Cl (6 at 3.08 to 3.13 and 2 at 3.70 Å) and 1 Ag at 3.56 Å", "Cl1": "1 Ag at 2.47 Å, 1 Ba at 3.12 Å and 3 Cs (1 at 3.45 and 2 at 3.68 Å)", "Cl2": "1 Ag at 2.57 Å, 3 Ba (1 at 3.09 and 2 at 3.70 Å) and 1 Cs at 3.38 Å", "Cl3": "1 Ag at 2.57 Å, 2 Ba at 3.08 and 3.13 Å and 2 Cs at 3.54 and 3.69 Å"}, "shortest_distances_of_other_pairs_Å": {"Cs–Ag": 3.9}, "lowest_mixture_of_other_formulas": [{"formula": "CsAgCl2", "space_group": "Cmcm", "share_of_atoms": 0.571, "formation_energy_eV_per_atom": -1.518, "structure_is_from": "the Materials Project"}, {"formula": "BaCl2", "space_group": "Pnma", "share_of_atoms": 0.429, "formation_energy_eV_per_atom": -3.03, "structure_is_from": "the Materials Project"}], "energy_above_that_mixture_meV_per_atom": 54}, "structure": {"cell": {"a": 7.157, "b": 6.921, "c": 9.454, "beta": 109.96}, "sites": [["Cs", "2e", 0.2588, 0.25, 0.4411], ["Ag", "2e", 0.7314, 0.25, 0.8031], ["Ba", "2e", 0.2605, 0.25, 0.9436], ["Cl", "2e", 0.9225, 0.25, 0.63], ["Cl", "2e", 0.9306, 0.25, 0.0863], ["Cl", "4f", 0.4697, 0.5126, 0.7802]], "relaxed_in": "r²SCAN+rVV10", "before_relaxation": {"source": "a calculated one from the Alexandria database", "space_group": "P2_1/m", "cell": {"a": 7.421, "b": 7.201, "c": 9.64, "beta": 108.95}, "sites": [["Cs", "2e", 0.2423, 0.25, 0.4404], ["Ag", "2e", 0.7332, 0.25, 0.8109], ["Ba", "2e", 0.2675, 0.25, 0.9458], ["Cl", "2e", 0.9352, 0.25, 0.6454], ["Cl", "2e", 0.9459, 0.25, 0.0857], ["Cl", "4f", 0.4804, 0.5091, 0.7861]]}}, "notes_on_the_results": {"notes": ["Through its 4 Cl, Ag shares edges with 4 Ba. Through its 8 Cl, Ba shares edges with 4 Ag and 4 Ba, and corners with 2 Ba. That count leaves out Cs.", "No moments survive from a start with parallel spins.", "The band gap is indirect, from the zone-boundary point k = (0.5, 0, 0) to Γ. The least direct gap lies at Γ. Here k is in the reciprocal axes of the conventional cell."], "on_the_method": {"known_error": "On compounds with a large volume per atom in our tests, it missed measured formation enthalpies by 0.06 eV per atom and volumes by 1.7% on average. Its competing phases and elements may have used any of our builds. Put on one zero, their energies agreed within 0.13 meV per atom in nine of ten, but about one magnetic run in fifty ended in another state."}}, "run_times": {"relaxation_and_ground_state": ["The learned potential PET-MAD, first guess at the structure, which DFT may not use (14 atoms): 11 s on 4 vCPUs (AMD EPYC).", "r²SCAN+rVV10 single point (14 atoms, 24 k-points, spin-polarised): 26 s on 4 vCPUs (Intel Xeon).", "r²SCAN+rVV10 single point (14 atoms, 96 k-points): 16 s on 16 vCPUs (Intel Xeon).", "r²SCAN+rVV10 relaxation (14 atoms, 24 k-points, 6 steps): 13 s on 16 vCPUs (Intel Xeon).", "r²SCAN+rVV10 single point with band energies, 2 runs (14 atoms, 24 k-points): 11 s (bands at 32 k-points) and 14 s (bands at 76 k-points) on 16 vCPUs (Intel Xeon).", "Together these used 17 vCPU-minutes."]}}